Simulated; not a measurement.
{"formula": "Y3Sc3CuTe2", "space_group": "P-62m", "property": "magnetic ground state among collinear orders", "method": {"name": "r²SCAN", "program": "dft", "known_error": "On metals with no moment on V to Ni or in an f shell in our tests, it told rightly whether a magnet has a net moment or is an antiferromagnet in 4 of 7, gave moments to 7 of 18 that have no magnetic order, and made weak magnets' moments several times too large. Its competing phases and elements may have used any of our builds. Put on one zero, their energies agreed within 0.13 meV per atom in nine of ten, but about one magnetic run in fifty ended in another state."}, "notes": ["The values leave out spin–orbit coupling."], "structure": {"cell": {"a": 7.981, "c": 4.008}, "sites": [["Y", "3f", 0.3927, 0, 0], ["Sc", "3g", 0.7669, 0, 0.5], ["Cu", "1a", 0, 0, 0], ["Te", "2d", "1/3", "2/3", 0.5]], "relaxed_in": "r²SCAN", "starting_structure": "a calculated one from the Open Quantum Materials Database"}, "values": {"magnetic_order": "none", "kind_of_order_is_decided_in_this_method": true, "net_moment_μB_per_formula_unit": 0.0}, "ground_state": {"method": "r²SCAN", "program": "dft", "energy_above_hull_meV_per_atom": 12}, "notes_on_the_results": {"notes": ["No lower state came from starting with parallel or opposed spins. The first, coarse run had moments, which died in the relaxation."]}}